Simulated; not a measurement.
{"formula": "Zn5TeSe4", "space_group": "I-4m2", "property": "second-order optical susceptibility", "method": {"name": "r²SCAN perturbation theory to third order, for the electrons at low frequency with the ions held", "program": "The DFT code, with our own scripts for the figures over directions", "known_error": "In our tests on 17 crystals with gaps over 1.5 eV in r²SCAN, a main entry was typically 15% from the one measured with infrared light and at worst 3 times it, in NaNO₂, and small entries were far rougher."}, "notes": ["The response has local fields but no excitons, and keeps r²SCAN's own gap, which is about 1.6 eV on its k-mesh, though a mesh can miss the band edges.", "d is half of χ⁽²⁾, in Voigt's notation with x, y and z along a, b and c. Symmetry, and Kleinman's at low frequency, gives the entries that aren't listed, and all change sign in the inverted crystal.", "A powder's d is Kurtz and Perry's root mean square over orientations, which ignores phase matching. The largest d is a size, without its sign.", "The values leave out spin–orbit coupling.", "The remaining notes are on the crystal's structure and ground state.", "The gap in r²SCAN is typically 20 to 30% too narrow, by our tests.", "With spin–orbit coupling a gap in r²SCAN is usually too narrow, so it needn't be nearer the real one than the gap without."], "values": {"powder_d_pm_per_V": 24.0, "largest_d_with_pump_and_harmonic_polarised_alike_pm_per_V": 32.7, "light_polarised_for_that_d": "at θ = 55° from z and φ = 0° from x", "d_pm_per_V": {"d31": -28.3}, "refractive_indices_for_light_polarised": {"across c": 2.6, "along c": 2.593}, "miller_ratio_pm_per_V": 0.126}, "structure": {"cell": {"a": 4.078, "c": 28.681}, "sites": [["Zn", "2a", 0, 0, 0], ["Zn", "4e", 0, 0, 0.1937], ["Zn", "4e", 0, 0, 0.4033], ["Te", "2c", 0, 0.5, 0.25], ["Se", "4f", 0, 0.5, 0.0483], ["Se", "4f", 0, 0.5, 0.6451]], "relaxed_in": "r²SCAN", "starting_structure": "a calculated one from the Materials Project"}, "ground_state": {"method": "r²SCAN", "program": "dft", "energy_above_hull_meV_per_atom": 15, "magnetic_order": "none"}, "notes_on_the_results": {"notes": ["Miller's ratio is the powder's d over the cube of the mean linear susceptibility. The run bounds its own numerical error at 0.06 pm/V in an entry of d."]}, "run_times": {"this_property": ["r²SCAN DFPT Raman tensors and χ⁽²⁾ with their ground state (10 atoms, 49 k-points, 392-point k-mesh for the density and further k-points of its own for the field's response): 4.7 min on 16 vCPUs (AMD EPYC)."]}}